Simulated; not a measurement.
{"material": "P-3m1 Sb₂Te(0001) on Pm-3m LaB₆(111)", "family": "joints between two conductors", "design": {"substrate": "LaB6", "film": "Sb2Te", "fit": 1}, "method": "One abrupt interface between two stoichiometric slabs in vacuum, at 0 K, with the film strained to the substrate. Indices are on the axes of each space group's standard setting. Each crystal was relaxed beforehand in r²SCAN+rVV10 in VASP. The learned potential PET-MAD ranked its faces and endings, and with D3 chose the arrangement, and but for magnetic metals and some other magnets set the film's thinning and inner displacements and each slab's far face, which DFT holds as they are. r²SCAN+rVV10 in our DFT code (PAW, 480 eV, dipole correction) relaxed up to 6 Å on each side of the interface, and the same atoms of each slab alone, for up to three pairs of endings. The values are those of the pair with the highest work of separation less the cost of its two cuts, which is the potential's less what the bare slabs gain in DFT.", "check_against_measurements": {"summary": "The works were compared with published values for 30 pairs. The 6 pairs of solid elements, whose values rest on estimated surface energies, were 0.27 J/m² off (root mean square), but the 24 of a metal on a carbide, nitride or boride, mostly measured as liquid drops and then raised by 28% (the median by which the solid metals' calculated surface energies exceed their liquids' measured surface tensions), were 1.3 J/m² too high on average, and their differences hardly beat predicting none (1.15 against 1.26 J/m²). The work functions of 41 faces, nearly all of elements, were 0.31 eV off, and 0.11 eV too low on average. Works between other compounds, and the distance, are unchecked. About a fifth of the library was added after this comparison: most of its magnets, ordered alloys and semimetals, every crystal of over 24 atoms, and those with Pr, Nd or a noble gas.", "properties": {"work of separation": {"bar": "missed, with an error in a change of 1.18 J/m², against a bar of 0.45 and 1.44 for predicting no change", "least_change_taken_as_resolved": "1.45 J/m²"}, "contact potential": {"bar": "missed, with an error in a change of 0.41 eV, against a bar of 0.30 and 0.82 for predicting no change", "least_change_taken_as_resolved": "0.45 eV"}}}, "warnings": ["Nothing tests how far the two crystals would react in time, or whether this interface could be grown. Other faces, endings or oxygen contents can give very different values."], "caution": "Some of these results are doubtful; see the notes after them.", "substrate": {"formula": "LaB6", "space_group": "Pm-3m", "lattice_lengths_A": [4.148, 4.148, 4.148], "face": "(111)", "cells_in_the_ending": 1, "outer_planes_before_relaxing": "B₃, La at 0.5 Å, B₃ at 1.0 Å, B₃ at 2.4 Å", "on_the_relaxed_bare_face": "each element's outermost atom lies at a depth of 0.0 Å for B and 0.4 Å for La", "bare_work_function_eV": 3.89}, "film": {"formula": "Sb2Te", "space_group": "P-3m1", "lattice_lengths_A": [4.316, 4.316, 17.768], "face": "(0001)", "cells_in_the_ending": 1, "outer_planes_before_relaxing": "Sb, Sb at 1.5 Å", "on_the_relaxed_bare_face": "each element's outermost atom lies at a depth of 0.0 Å for Sb and 7.6 Å for Te", "note": "The lattice lengths are the unstrained crystal's, and the bare levels the strained film's.", "bare_work_function_eV": 4.63}, "fit": "7 cells of Sb₂Te(0001) on 4 of LaB₆(111), with [1-540] along [10-1], in 119.2 Å² and 203 atoms; the film is strained by +2.8% and +2.8% in the plane and −4.1% along its normal", "values": {"work_of_separation_J_per_m2": 0.58, "shortest_distance_across_A": 2.37, "contact_potential_eV": 0.74}, "standard_errors": {}, "definitions": {"work_of_separation_J_per_m2": "The energy to part the interface into two relaxed slabs, with the film still strained.", "shortest_distance_across_A": "The shortest distance between an atom of the substrate and one of the film.", "contact_potential_eV": "The film's work function less the substrate's, on the bare faces that join."}, "search": ["the learned potential PET-MAD, with D3's dispersion, relaxed 32 placings of 2 pairs of endings, and has a work of separation of 0.62 J/m² for this one", "LaB₆ ends, before relaxing and in one cell of its face, in B₃, La at 0.5 Å, B₃ at 1.0 Å, B₃ at 2.4 Å", "Sb₂Te ends, before relaxing and in one cell of its face, in Sb, Sb at 1.5 Å"], "other_endings": ["in the same DFT with Sb₂Te ending in Te, Sb at 1.7 Å, which ranks 0.11 J/m² behind: contact potential +0.89 eV and work of separation 0.47 J/m², with a bare work function of 4.78 eV for Sb₂Te and Te–B nearest across (its joined cell's furthest atom, of Te, moved 0.24 Å)"], "bonding": "shortest distance across 2.37 Å (Sb–B, the film's atom first); contacts within 1.17 times their covalent radii and 0.7 Å of both atoms' shortest: Sb–B 2.5 per nm² at 2.37 Å, Sb–La 2.5 per nm² at 3.32–3.33 Å", "structure": {"cell_A": [[11.732, 0.0, 0.0], [-5.866, 10.16, 0.0], [0.0, 0.0, 40.96]], "symbols": "B B B La B B B B B B La B B B B B B La B B B B B B La B B B B B B La B B B B B B La B B B B B B La B B B B B B La B B B B B B La B B B B B B La B B B B B B La B B B B B B La B B B B B B La B B B B B B La B B B B B B La B B B B B B La B B B B B B La B B B B B B La B B B B B B La B B B B B B La B B B Te Sb Te Sb Te Sb Sb Sb Sb Te Sb Te Sb Te Sb Sb Sb Sb Te Sb Te Sb Te Sb Sb Sb Sb Te Sb Te Sb Te Sb Sb Sb Sb Te Sb Te Sb Te Sb Sb Sb Sb Te Sb Te Sb Te Sb Sb Sb Sb Te Sb Te Sb Te Sb Sb Sb Sb", "substrate_atoms": 140, "positions_from_the_learned_potential_A": [[5.06, 0.46, 6.82], [2.94, 4.15, 6.82], [0.81, 0.46, 6.81], [-0.01, 3.38, 7.23], [3.8, 1.2, 7.55], [2.93, 2.69, 7.54], [2.07, 1.2, 7.55], [2.06, 2.2, 9.03], [2.93, 0.69, 9.03], [3.8, 2.2, 9.03], [5.87, 10.15, 9.58], [0.88, 2.88, 10.0], [-0.0, 4.4, 10.0], [-0.88, 2.88, 10.0], [-0.88, 3.9, 11.45], [-0.0, 2.37, 11.45], [0.88, 3.9, 11.45], [2.93, 1.69, 11.93], [-2.05, 4.57, 12.43], [-0.0, 1.02, 12.43], [2.05, 4.57, 12.43], [4.99, 0.52, 13.88], [2.93, 4.08, 13.88], [0.89, 0.52, 13.87], [0.0, 3.38, 14.29], [3.83, 1.21, 14.87], [2.96, 2.72, 14.86], [2.08, 1.21, 14.84], [2.08, 2.2, 16.31], [2.94, 0.7, 16.32], [3.81, 2.2, 16.35], [-5.85, 10.15, 16.66], [0.8, 2.92, 17.03], [-0.0, 4.32, 17.03], [-0.81, 2.93, 17.03], [2.13, 5.54, 6.82], [0.0, 9.23, 6.82], [-2.12, 5.54, 6.81], [-2.94, 8.46, 7.23], [0.86, 6.28, 7.55], [0.0, 7.77, 7.54], [-0.86, 6.28, 7.55], [-0.87, 7.28, 9.03], [0.0, 5.77, 9.03], [0.87, 7.28, 9.03], [8.8, 5.07, 9.58], [-2.05, 7.96, 10.0], [-2.93, 9.48, 10.0], [-3.81, 7.96, 10.0], [-3.81, 8.98, 11.45], [-2.93, 7.45, 11.45], [-2.05, 8.98, 11.45], [0.0, 6.77, 11.93], [-4.99, 9.66, 12.43], [-2.93, 6.09, 12.43], [-0.88, 9.66, 12.44], [2.04, 5.6, 13.87], [-0.01, 9.15, 13.89], [-2.07, 5.59, 13.87], [-2.92, 8.46, 14.31], [0.84, 6.28, 14.84], [-0.03, 7.8, 14.87], [-0.9, 6.29, 14.86], [-0.88, 7.29, 16.35], [-0.01, 5.79, 16.32], [0.86, 7.28, 16.31], [8.77, 5.07, 16.66], [-2.1, 7.99, 17.27], [-2.98, 9.4, 17.01], [-3.75, 8.01, 17.0], [10.93, 0.46, 6.82], [8.8, 4.15, 6.82], [6.67, 0.46, 6.81], [5.86, 3.38, 7.23], [9.66, 1.2, 7.55], [8.8, 2.69, 7.54], [7.94, 1.2, 7.55], [7.93, 2.2, 9.03], [8.8, 0.69, 9.03], [9.67, 2.2, 9.03], [0.0, 10.15, 9.58], [6.74, 2.88, 10.0], [5.86, 4.4, 10.0], [4.99, 2.88, 10.0], [4.99, 3.9, 11.45], [5.87, 2.37, 11.45], [6.75, 3.9, 11.45], [8.8, 1.69, 11.93], [3.8, 4.58, 12.43], [5.87, 1.01, 12.44], [7.93, 4.57, 12.43], [10.86, 0.5, 13.87], [8.8, 4.05, 13.87], [6.75, 0.5, 13.89], [5.87, 3.37, 14.32], [9.67, 1.16, 14.86], [8.8, 2.67, 14.84], [7.93, 1.16, 14.87], [7.93, 2.19, 16.31], [8.79, 0.68, 16.35], [9.66, 2.18, 16.31], [-0.0, 10.15, 16.76], [6.68, 2.96, 17.01], [5.87, 4.33, 17.01], [5.03, 2.9, 17.27], [7.99, 5.54, 6.82], [5.87, 9.23, 6.82], [3.74, 5.54, 6.81], [2.93, 8.46, 7.23], [6.73, 6.28, 7.55], [5.87, 7.77, 7.54], [5.01, 6.28, 7.55], [5.0, 7.28, 9.03], [5.87, 5.77, 9.03], [6.73, 7.28, 9.03], [2.94, 5.07, 9.58], [3.81, 7.96, 10.0], [2.93, 9.48, 10.0], [2.05, 7.96, 10.0], [2.05, 8.98, 11.45], [2.93, 7.45, 11.45], [3.81, 8.98, 11.45], [5.87, 6.77, 11.93], [0.87, 9.65, 12.44], [2.92, 6.09, 12.43], [4.99, 9.66, 12.43], [7.91, 5.58, 13.85], [5.88, 9.15, 13.85], [3.8, 5.6, 13.85], [2.94, 8.47, 14.31], [6.73, 6.27, 14.8], [5.87, 7.78, 14.8], [4.99, 6.28, 14.8], [5.0, 7.29, 16.26], [5.85, 5.77, 16.26], [6.74, 7.27, 16.26], [2.93, 5.11, 16.66], [3.74, 7.99, 17.01], [2.93, 9.44, 17.27], [2.15, 7.97, 17.01], [7.53, 1.94, 34.15], [6.69, 4.36, 32.53], [9.2, 3.88, 30.61], [7.53, 1.94, 28.75], [6.69, 4.36, 27.12], [9.2, 3.87, 24.71], [7.5, 1.94, 23.24], [6.66, 4.41, 21.11], [9.17, 3.91, 19.74], [4.18, 4.85, 34.15], [3.34, 7.27, 32.53], [5.85, 6.78, 30.61], [4.17, 4.84, 28.75], [3.34, 7.26, 27.12], [5.85, 6.78, 24.71], [4.16, 4.85, 23.26], [3.4, 7.26, 21.11], [5.85, 6.77, 19.58], [3.34, 0.49, 34.15], [2.5, 2.91, 32.53], [5.01, 2.43, 30.61], [3.34, 0.49, 28.75], [2.5, 2.91, 27.12], [5.01, 2.42, 24.71], [3.36, 0.47, 23.24], [2.44, 2.91, 21.14], [4.93, 2.53, 19.58], [0.82, 7.75, 34.15], [5.85, 0.01, 32.53], [2.5, 9.68, 30.61], [0.82, 7.75, 28.75], [5.85, 0.0, 27.12], [2.5, 9.68, 24.71], [0.83, 7.77, 23.24], [5.86, 0.0, 20.88], [2.65, 9.69, 19.58], [-0.01, 3.39, 34.15], [-0.85, 5.82, 32.53], [1.66, 5.33, 30.61], [-0.02, 3.39, 28.75], [-0.85, 5.81, 27.12], [1.66, 5.33, 24.71], [-0.02, 3.4, 23.24], [-0.82, 5.75, 21.14], [1.71, 5.34, 19.74], [5.01, 9.2, 34.15], [10.04, 1.46, 32.53], [0.82, 0.97, 30.61], [5.01, 9.2, 28.75], [10.04, 1.45, 27.12], [0.82, 0.97, 24.71], [5.02, 9.21, 23.26], [10.08, 1.51, 21.14], [0.82, 0.93, 19.74], [-3.37, 6.3, 34.15], [-4.2, 8.72, 32.53], [-1.69, 8.23, 30.61], [-3.37, 6.29, 28.75], [-4.2, 8.71, 27.12], [-1.69, 8.23, 24.71], [-3.37, 6.28, 23.26], [-4.23, 8.65, 21.11], [-1.74, 8.11, 19.57]], "relaxed_positions_A": [[5.06, 0.46, 6.82], [2.94, 4.15, 6.82], [0.81, 0.46, 6.81], [-0.01, 3.38, 7.23], [3.8, 1.2, 7.55], [2.93, 2.69, 7.54], [2.07, 1.2, 7.55], [2.06, 2.2, 9.03], [2.93, 0.69, 9.03], [3.8, 2.2, 9.03], [5.87, 10.15, 9.58], [0.88, 2.88, 10.0], [-0.0, 4.4, 10.0], [-0.88, 2.88, 10.0], [-0.88, 3.9, 11.45], [0.0, 2.37, 11.45], [0.88, 3.9, 11.45], [2.93, 1.69, 11.93], [-2.05, 4.57, 12.42], [0.0, 1.02, 12.42], [2.05, 4.57, 12.42], [5.0, 0.51, 13.87], [2.94, 4.07, 13.86], [0.89, 0.52, 13.86], [0.0, 3.38, 14.27], [3.84, 1.19, 14.85], [2.96, 2.72, 14.85], [2.08, 1.2, 14.83], [2.09, 2.2, 16.3], [2.95, 0.69, 16.29], [3.83, 2.21, 16.31], [-5.81, 10.16, 16.68], [0.81, 2.91, 17.06], [0.01, 4.32, 17.05], [-0.81, 2.92, 17.05], [2.13, 5.54, 6.82], [0.0, 9.23, 6.82], [-2.12, 5.54, 6.81], [-2.94, 8.46, 7.23], [0.86, 6.28, 7.55], [0.0, 7.77, 7.54], [-0.86, 6.28, 7.55], [-0.87, 7.28, 9.03], [0.0, 5.77, 9.03], [0.87, 7.28, 9.03], [8.8, 5.07, 9.58], [-2.05, 7.96, 10.0], [-2.93, 9.48, 10.0], [-3.81, 7.96, 10.0], [-3.81, 8.98, 11.45], [-2.93, 7.45, 11.45], [-2.05, 8.98, 11.45], [0.0, 6.77, 11.93], [-4.98, 9.66, 12.42], [-2.93, 6.09, 12.41], [-0.88, 9.65, 12.42], [2.04, 5.59, 13.86], [-0.01, 9.14, 13.87], [-2.05, 5.59, 13.86], [-2.93, 8.46, 14.3], [0.86, 6.27, 14.83], [-0.01, 7.8, 14.85], [-0.9, 6.28, 14.85], [-0.89, 7.28, 16.31], [-0.01, 5.78, 16.3], [0.87, 7.28, 16.29], [8.78, 5.04, 16.68], [-2.11, 7.99, 17.24], [-3.0, 9.42, 17.06], [-3.79, 8.03, 17.07], [10.93, 0.46, 6.82], [8.8, 4.15, 6.82], [6.67, 0.46, 6.81], [5.86, 3.38, 7.23], [9.66, 1.2, 7.55], [8.8, 2.69, 7.54], [7.94, 1.2, 7.55], [7.93, 2.2, 9.03], [8.8, 0.69, 9.03], [9.67, 2.2, 9.03], [0.0, 10.15, 9.58], [6.74, 2.88, 10.0], [5.86, 4.4, 10.0], [4.99, 2.88, 10.0], [4.99, 3.9, 11.45], [5.87, 2.37, 11.45], [6.75, 3.9, 11.45], [8.8, 1.69, 11.93], [3.81, 4.57, 12.42], [5.87, 1.02, 12.42], [7.92, 4.57, 12.41], [10.86, 0.5, 13.86], [8.8, 4.05, 13.86], [6.75, 0.5, 13.87], [5.87, 3.38, 14.3], [9.68, 1.16, 14.85], [8.81, 2.68, 14.83], [7.92, 1.16, 14.85], [7.93, 2.18, 16.29], [8.81, 0.66, 16.31], [9.67, 2.18, 16.3], [-0.0, 10.16, 16.73], [6.73, 2.97, 17.07], [5.92, 4.35, 17.07], [5.05, 2.91, 17.24], [7.99, 5.54, 6.82], [5.87, 9.23, 6.82], [3.74, 5.54, 6.81], [2.93, 8.46, 7.23], [6.73, 6.28, 7.55], [5.87, 7.77, 7.54], [5.01, 6.28, 7.55], [5.0, 7.28, 9.03], [5.87, 5.77, 9.03], [6.73, 7.28, 9.03], [2.94, 5.07, 9.58], [3.81, 7.96, 10.0], [2.93, 9.48, 10.0], [2.05, 7.96, 10.0], [2.05, 8.98, 11.45], [2.93, 7.45, 11.45], [3.81, 8.98, 11.45], [5.87, 6.77, 11.93], [0.88, 9.65, 12.43], [2.93, 6.1, 12.41], [4.99, 9.66, 12.41], [7.92, 5.58, 13.84], [5.88, 9.14, 13.85], [3.81, 5.59, 13.85], [2.94, 8.47, 14.31], [6.75, 6.27, 14.8], [5.86, 7.78, 14.8], [5.0, 6.26, 14.8], [5.0, 7.28, 16.25], [5.86, 5.76, 16.25], [6.75, 7.27, 16.25], [2.91, 5.12, 16.68], [3.75, 7.94, 17.07], [2.94, 9.41, 17.24], [2.15, 7.92, 17.07], [7.53, 1.94, 34.27], [6.69, 4.36, 32.65], [9.21, 3.87, 30.74], [7.53, 1.93, 28.87], [6.69, 4.35, 27.24], [9.2, 3.87, 24.84], [7.52, 1.93, 23.35], [6.68, 4.41, 21.14], [9.21, 3.88, 19.77], [4.18, 4.84, 34.27], [3.34, 7.26, 32.65], [5.86, 6.77, 30.74], [4.18, 4.84, 28.87], [3.34, 7.25, 27.24], [5.85, 6.77, 24.84], [4.17, 4.84, 23.37], [3.41, 7.25, 21.13], [5.87, 6.77, 19.59], [3.34, 0.48, 34.27], [2.5, 2.91, 32.65], [5.02, 2.42, 30.74], [3.34, 0.48, 28.87], [2.5, 2.9, 27.24], [5.01, 2.42, 24.84], [3.34, 0.47, 23.36], [2.46, 2.9, 21.19], [4.95, 2.54, 19.58], [0.83, 7.74, 34.27], [5.86, 0.0, 32.65], [2.5, 9.68, 30.74], [0.83, 7.74, 28.87], [5.85, -0.0, 27.24], [2.5, 9.67, 24.84], [0.83, 7.74, 23.36], [5.88, 0.01, 20.84], [2.65, 9.69, 19.58], [-0.01, 3.39, 34.27], [-0.85, 5.81, 32.65], [1.67, 5.32, 30.74], [-0.01, 3.38, 28.87], [-0.85, 5.8, 27.24], [1.66, 5.32, 24.84], [-0.02, 3.38, 23.33], [-0.8, 5.76, 21.2], [1.68, 5.32, 19.77], [5.02, 9.19, 34.27], [10.05, 1.45, 32.65], [0.83, 0.97, 30.74], [5.02, 9.19, 28.87], [10.04, 1.45, 27.24], [0.82, 0.96, 24.84], [5.02, 9.18, 23.37], [10.09, 1.51, 21.19], [0.83, 0.95, 19.77], [-3.36, 6.29, 34.27], [-4.2, 8.71, 32.65], [-1.69, 8.23, 30.74], [-3.36, 6.29, 28.87], [-4.2, 8.71, 27.24], [-1.69, 8.22, 24.84], [-3.37, 6.27, 23.37], [-4.2, 8.66, 21.13], [-1.73, 8.09, 19.57]], "largest_force_eV_per_A": 0.069}, "notes_on_the_results": {"warnings": ["Sb₂Te has few states at its Fermi level, which its faces, strain or doping can therefore move, and it's calculated without spin–orbit coupling."]}, "run_times": ["structure search with the learned potential PET-MAD and D3 (203 atoms): 457 s on 16 vCPUs (AMD EPYC).", "r²SCAN+rVV10 relaxation of a slab in our DFT code, 5 runs (63 to 203 atoms): 42 to 673 s each on 16 vCPUs (Intel Xeon).", "r²SCAN+rVV10 single point of a slab in our DFT code, 2 runs (203 atoms): 567 to 888 s each on 60 vCPUs (AMD EPYC, Intel Xeon).", "r²SCAN+rVV10 single point of a slab in our DFT code, 3 runs (63 to 140 atoms): 97 to 410 s each on 16 vCPUs (AMD EPYC, Intel Xeon)."]}